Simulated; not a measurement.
{"formula": "Ag6GeO4(SO4)", "space_group": "I4_1/amd", "property": "relaxed structure and formation energy", "method": {"name": "r²SCAN", "program": "dft", "known_error": "On oxides and halides in our tests, it missed measured formation enthalpies by 0.07 eV per atom and volumes by 1% on average. Its competing phases and elements may have used one too. Put on one zero, their energies agreed within 0.13 meV per atom in nine of ten, but about one magnetic run in fifty ended in another state."}, "notes": ["The hull is built from a list of measured and predicted phases of these elements, in the same method. Most of those were relaxed by a learned potential and then loosely by DFT, which in a few left the potential's cell as it was.", "In our tests the cohesive energies of 22 transition metals missed by 0.4 eV per atom on average, and a compound carries its elements' errors in proportion.", "A label such as Ag1 counts that element's sites, in the structure's order.", "Our list of phases has no other structure of this formula, so none was compared.", "r²SCAN puts Cu's and Ag's filled d levels too high, so such a compound's gap is typically 0.8 to 1.5 eV too narrow, and can close."], "caution": "Some of these results are doubtful; see the notes after them.", "structure": {"origin_choice": 2, "cell": {"a": 6.981, "c": 18.301}, "sites": [["Ag", "8e", 0, 0.25, 0.1077], ["Ag", "16f", 0.2098, 0, 0], ["Ge", "4a", 0, 0.75, 0.125], ["S", "4b", 0, 0.25, 0.375], ["O", "16h", 0, 0.0412, 0.8209], ["O", "16h", 0, 0.0758, 0.4217]], "relaxed_in": "r²SCAN", "before_relaxation": {"source": "a measured one from the Crystallography Open Database", "space_group": "I4_1/amd", "origin_choice": 2, "cell": {"a": 7.149, "c": 18.063}, "sites": [["Ag", "8e", 0, 0.25, 0.119], ["Ag", "16f", 0.2115, 0, 0], ["Ge", "4a", 0, 0.75, 0.125], ["S", "4b", 0, 0.25, 0.375], ["O", "16h", 0, 0.0464, 0.8193], ["O", "16h", 0, 0.0812, 0.4216]]}}, "values": {"formation_energy_eV_per_atom": -0.856, "energy_above_hull_meV_per_atom": 0, "cohesive_energy_eV_per_atom": 3.78, "band_gap_eV": 0.0, "states_at_fermi_level_per_eV_per_atom": 0.02, "unenhanced_sommerfeld_coefficient_mJ_per_K2_per_mol_of_atoms": 0.05, "density_g_per_cm3": 6.55, "volume_Å3_per_atom": 13.93, "magnetic_order": "none", "dimensions_of_bonding": 3, "is_polar": false, "nearest_neighbours_Å": {"S–O": 1.49, "Ge–O": 1.76, "Ag–O": 2.17}, "neighbours": {"Ag1": "4 O (2 at 2.42 and 2 at 2.56 Å) and 4 Ag at 3.01 Å", "Ag2": "4 O (2 at 2.17 and 2 at 2.54 Å, the nearest two 180° apart) and 3 Ag (1 at 2.93 and 2 at 3.01 Å) [AgO₄, with angles of 74, 80, 100 and 180°]", "Ge": "4 O at 1.76 Å [GeO₄ tetrahedron]", "S": "4 O at 1.49 Å", "O1": "1 Ge at 1.76 Å and 3 Ag (2 at 2.17 and 1 at 2.42 Å)", "O2": "1 S at 1.49 Å and 3 Ag (2 at 2.54 and 1 at 2.56 Å)"}, "shortest_distances_of_other_pairs_Å": {"Ag–Ge": 3.23}, "lowest_mixture_of_other_formulas": [{"formula": "Ag3SO4", "space_group": "Fm-3m", "share_of_atoms": 0.5, "formation_energy_eV_per_atom": -0.901, "structure_is_from": "our own calculations"}, {"formula": "Ag4GeO4", "space_group": "P4_2/n", "share_of_atoms": 0.281, "formation_energy_eV_per_atom": -0.717, "structure_is_by_analogy": true}, {"formula": "AgO", "space_group": "P2_1/c", "share_of_atoms": 0.125, "formation_energy_eV_per_atom": -0.156, "structure_is_from": "the Materials Project"}, {"formula": "GeO2", "space_group": "P4_2/mnm", "share_of_atoms": 0.094, "formation_energy_eV_per_atom": -1.818, "structure_is_from": "the Materials Project"}], "energy_above_that_mixture_meV_per_atom": -15}, "measured": ["Measured at an unlisted temperature: a = 7.149 Å and c = 18.063 Å (Jansen and Heidebrecht, Zeitschrift für Kristallographie 196, 294, 1991; COD 8103411). The relaxed volume is 3.4% smaller. In the measured cell, the relaxed fractional coordinates put every atom within 0.21 Å of its measured place.", "Measured: volume 14.42 Å³/atom (diffraction)."], "notes_on_the_results": {"notes": ["DFT reaches this structure both by itself and after a learned potential has taken the relaxation's first steps. No distortion of lower symmetry was looked for, except any that an order of spins or orbitals brings, so the crystal may be unstable against one.", "The states at the Fermi level are averaged over about 0.1 eV. Its bands overlap so little that this average may be what gives it most of them, so they and the Sommerfeld coefficient are only rough.", "Through its 4 O, Ag1 shares edges with 4 Ag, and corners with 2 Ge and 2 S. Through its 4 O, Ag2 shares edges with 3 Ag, and corners with 2 Ag (Ag–O–Ag 107°), 2 Ge and 2 S. Through its 4 O, Ge shares corners with 12 Ag. Through its 4 O, S shares corners with 12 Ag.", "The formation energy is relative to fcc Ag, diamond Ge, orthorhombic S₈ and O₂ molecules.", "The Ag₄GeO₄ in the mixture lies 17 meV per atom below a measured form, which is in space group P-1 (COD 8103406).", "The relaxed crystal is itself among the listed phases, one from the Materials Project, and the Materials Project or the COD lists a sample in its space group.", "No lower state came from starting with parallel or opposed spins.", "Any gap is under 0.05 eV, as the valence and conduction bands touch or nearly do. They are at most 0.01 eV apart."]}, "run_times": {"relaxation_and_ground_state": ["The learned potential PET-MAD, first guess at the structure, which DFT may not use (32 atoms): 24 s on 4 vCPUs (Intel Xeon).", "r²SCAN single point, 9 runs (32 atoms): from 17 s (64 k-points, light settings) to 84 s (75 k-points, spin-polarised, light settings) on 4 vCPUs, summing to 5.7 min.", "r²SCAN single point, 5 runs (spin-polarised, light settings): from 10 s to 40 s (both of those: 32 atoms, 75 k-points) on 16 vCPUs (AMD EPYC), summing to 1.8 min.", "r²SCAN relaxation, 2 runs (32 atoms, 5 steps): 18 s (32 k-points) and 2.7 min (100 k-points) on 4 vCPUs (AMD EPYC).", "r²SCAN single point with band energies (32 atoms, 147 k-points, bands at 60 k-points): 4 s on one H100 GPU.", "r²SCAN single point with band energies (32 atoms, 147 k-points, bands at 172 k-points): 52 s on 16 vCPUs (AMD EPYC).", "r²SCAN single point with band energies, 2 runs (32 atoms, 147 k-points): 25 s (bands at 5 k-points) and 47 s (bands at 3 k-points) on 4 vCPUs (Intel Xeon).", "Together these used 84 vCPU-minutes and 4 s of an H100."]}}